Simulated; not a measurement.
{"formula": "ZnGeAs2", "space_group": "I-42d", "property": "Raman spectrum", "method": {"name": "harmonic modes at Γ, from force constants, Born charges and Raman tensors by perturbation theory in r²SCAN, with Placzek's formula for a powder's areas at 532 nm and 300 K, off resonance", "program": "The DFT code, with our own scripts for the modes, their symmetries and their areas", "known_error": "In our tests on 40 insulators, half of 110 measured Raman lines were met within 1.4%, and nine in ten within 7%."}, "notes": ["Strongest means of largest area. Widths aren't calculated, and a narrow line may stand taller.", "Stability away from Γ wasn't calculated."], "caution": "Some of these results are doubtful; see the notes after them.", "structure": {"cell": {"a": 5.672, "c": 11.203}, "sites": [["Zn", "4a", 0, 0, 0], ["Ge", "4b", 0, 0, 0.5], ["As", "8d", 0.2509, 0.25, 0.125]], "relaxed_in": "r²SCAN", "starting_structure": "a measured one from the Crystallography Open Database"}, "values": {"lines_allowed_by_symmetry": 13, "strongest_line_cm-1": null, "strongest_line_percent_of_area": null, "strongest_line_efficiency_1e-9_per_cm_per_sr": null, "total_efficiency_1e-9_per_cm_per_sr": null, "lines": [{"frequency_cm-1": 75, "symmetry": "E", "area_percent_of_strongest": null, "kinetic_energy_and_motion": "Zn 44%, As 43%"}, {"frequency_cm-1": 103, "symmetry": "B1", "area_percent_of_strongest": null, "kinetic_energy_and_motion": "Zn 49%, As 31%, Ge 20%"}, {"frequency_cm-1": 110, "symmetry": "E", "area_percent_of_strongest": null, "kinetic_energy_and_motion": "As 47%, Ge 34%, Zn 19%"}, {"frequency_cm-1": 186, "symmetry": "E", "area_percent_of_strongest": null, "kinetic_energy_and_motion": "Zn 67%, Ge 25%; stretches Zn–As"}, {"frequency_cm-1": 195, "symmetry": "A1", "area_percent_of_strongest": null, "kinetic_energy_and_motion": "As 100%"}, {"frequency_cm-1": 222, "symmetry": "B1", "area_percent_of_strongest": null, "kinetic_energy_and_motion": "Zn 49%, Ge 34%, As 17%; stretches Zn–As"}, {"frequency_cm-1": 244, "symmetry": "B2", "area_percent_of_strongest": null, "kinetic_energy_and_motion": "As 62%, Zn 37%; stretches Zn–As"}, {"frequency_cm-1": 257, "symmetry": "E", "area_percent_of_strongest": null, "kinetic_energy_and_motion": "As 49%, Ge 49%; stretches Ge–As"}, {"frequency_cm-1": 268, "symmetry": "B2", "area_percent_of_strongest": null, "kinetic_energy_and_motion": "As 53%, Ge 46%; stretches Ge–As"}, {"frequency_cm-1": 272, "symmetry": "E", "area_percent_of_strongest": null, "kinetic_energy_and_motion": "Ge 52%, As 44%; stretches Ge–As"}], "other_lines_cm-1": [98, 232, 259], "optical_modes_by_where_symmetry_allows_them": {"Raman": "A1 + 3B1", "Raman and infrared": "3B2 + 6E", "neither Raman nor infrared": "2A2"}, "mean_electronic_permittivity": 13.56}, "ground_state": {"method": "r²SCAN", "program": "dft", "energy_above_hull_meV_per_atom": 0, "magnetic_order": "none"}, "notes_on_the_results": {"notes": ["Of the 13 lines, 10 are described in full.", "In r²SCAN the least direct gap is only 0.60 eV, which is too small for us to rely on a response of third order. So the lines' areas are unsettled, and nothing that rests on them counts as a value.", "By the unsettled areas, the line of largest area, at 195 cm⁻¹ and of symmetry A1, has an efficiency of 10673 × 10⁻⁹ per cm and steradian, and 30% of the area of all the transverse lines. Together, they have 35998 in the same unit.", "The line at 272 cm⁻¹ is 85% as strong as the strongest, so a small error could make them change places.", "With a least direct gap of only 0.60 eV in r²SCAN, the Raman strengths are rough, and in our test a gap of 1.2 eV gave ZnO the wrong strongest line. They grow fast as a gap narrows, so any error in the gap shows in them, and a laser of 2.33 eV that is near the real gap, or above it, gives other strengths, by resonance.", "Polar modes are given at their transverse frequencies, with only the Raman area that is scattered near those. Their longitudinal and oblique waves scatter at other frequencies, up to 283 cm⁻¹, and are left out of the lines, the total and the shares.", "The remaining notes are on the crystal's structure and ground state.", "Only estimates put some other structures of this formula higher, so one may still be lower. They rest partly on a stored DFT result in the DFT code's r²SCAN+rVV10, shifted by a fit to the scale of the DFT code's r²SCAN, and partly on a structure that a learned potential relaxed, and DFT didn't.", "At its size, the gap in r²SCAN is typically 20 to 40% too narrow, by our tests, and can be under half the real one."]}, "run_times": {"this_property": ["r²SCAN DFPT Γ-point phonons, permittivity and Born charges with their ground state (8 atoms, 200 k-points, 4,320-point k-mesh for the field's response in a reduced basis): 29 min on 32 vCPUs (Intel Xeon).", "r²SCAN DFPT Raman tensors and χ⁽²⁾ with their ground state (8 atoms, 4×4×4 k-mesh, 2,016-point k-mesh for the field's response in a reduced basis): 56 min on 32 vCPUs (AMD EPYC).", "Together these used 45 vCPU-hours."]}}